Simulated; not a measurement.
{"formula": "Mg2SiO4", "space_group": "P-3m1", "property": "electronic permittivity and Born charges", "method": {"name": "HSE06 perturbation theory, with the ions held, on the structure from r²SCAN", "program": "dft", "known_error": "In our tests of HSE06 on 19 crystals without moments, the electronic permittivity was typically 2% from the measured one, and at worst 35% too low."}, "notes": ["The indices and the reflectance, at normal incidence, hold well below the gap and above the vibrations, and the polarisability is by Clausius and Mossotti's relation. A single permittivity is a mean over directions, and the single index and the reflectance follow from the mean electronic permittivity. The principal indices are listed lowest first, and the birefringence is their spread.", "Tensors have x along a and y in the plane of a and b, and a Born tensor is that of the atom at its site's listed position, with a row for each direction of the field. An element's sites are numbered in the structure's order.", "The structure's stability wasn't tested in HSE06.", "The remaining notes are on the crystal's structure and ground state.", "A real form can lie above another if it is made at high pressure or temperature. DFT can also misrank two forms, as r²SCAN puts rutile above anatase, and hcp Co above bcc.", "The gap in r²SCAN is typically 20 to 30% too narrow, by our tests."], "structure": {"cell": {"a": 5.939, "c": 4.777}, "sites": [["Mg", "1a", 0, 0, 0], ["Mg", "3f", 0.5, 0, 0.5], ["Si", "2d", "1/3", "2/3", 0.073], ["O", "2d", "1/3", "2/3", 0.735], ["O", "6i", 0.1884, 0.8116, 0.2233]], "relaxed_in": "r²SCAN", "starting_structure": "a calculated one from the Materials Project"}, "values": {"electronic_permittivity": 2.66, "refractive_index": 1.63, "principal_refractive_indices": [1.624, 1.624, 1.647], "birefringence": 0.023, "reflectance_below_the_gap": 0.058, "electronic_polarisability_Å3_per_formula_unit": 6.21, "electronic_permittivity_tensor": [[2.64, 0, 0], [0, 2.64, 0], [0, 0, 2.71]], "born_charges_e": [{"site": "Mg1", "mean": 2.31, "tensor": [[2.58, 0, 0], [0, 2.58, 0], [0, 0, 1.77]]}, {"site": "Mg2", "mean": 1.97, "tensor": [[1.49, 0, 0], [0, 2.18, 0.19], [0, 0.02, 2.25]]}, {"site": "Si", "mean": 2.87, "tensor": [[2.77, 0, 0], [0, 2.77, 0], [0, 0, 3.08]]}, {"site": "O1", "mean": -1.78, "tensor": [[-1.45, 0, 0], [0, -1.45, 0], [0, 0, -2.45]]}, {"site": "O2", "mean": -1.73, "tensor": [[-1.89, 0.18, 0.09], [0.18, -1.69, -0.05], [0.04, -0.02, -1.63]]}]}, "measured": ["Measured on Mg2SiO4 (forsterite, Pnma): refractive index 1.66 (at 589 nm).", "Measured on Mg2SiO4 (olivine): refractive index 1.65 (at 589 nm, mean index).", "Measured on Mg2SiO4 (forsterite): refractive index 1.67 (at 589 nm, single value for birefringent crystal).", "Measured on Mg2SiO4 (forsterite, Pnma): size of the birefringence 0.035 (at 589 nm, gamma minus alpha).", "Measured on Mg2SiO4 (forsterite, Pnma): size of the birefringence 0.035 (at 589 nm)."], "ground_state": {"method": "r²SCAN", "program": "dft", "energy_above_hull_meV_per_atom": 66, "magnetic_order": "none"}, "notes_on_the_results": {"notes": ["The remaining notes are on the crystal's structure and ground state.", "The crystal lies 66 meV per atom above another structure of this formula, a measured one (COD 9014297) in space group Pnma."]}, "run_times": {"this_property": ["HSE06 single point (14 atoms, 18 k-points): 13 s on 16 vCPUs (Intel Xeon).", "HSE06 DFPT permittivity and Born charges with their ground state (14 atoms, 18 k-points): 56 s on 16 vCPUs (Intel Xeon).", "Together these used 18 vCPU-minutes."]}}